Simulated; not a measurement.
{"formula": "ErAs", "space_group": "Fm-3m", "property": "Seebeck coefficient against doping and temperature", "of": {"carriers": "holes"}, "method": {"name": "Boltzmann equation at a constant relaxation time, on r²SCAN's bands with spin–orbit coupling", "program": "VASP 6.6.1 and BoltzTraP2 26.3.1", "known_error": "In our tests on six undoped semimetals at 300 K, it had the wrong sign in four, and missed the measured coefficients by 9 to 177 μV/K. In later tests with our DFT code on ScAs and WSi₂, whose bands overlap by over 1 eV, it had the right signs, and missed their small coefficients by up to 7 μV/K. Our only test on a doped crystal whose bands overlap by over 0.1 eV in r²SCAN was Cu₃SbSe₄, which is really a semiconductor, and there it missed measured coefficients by up to 340 μV/K."}, "notes": ["The bands are VASP's, with its own PAW files, since our DFT code can't give spin–orbit coupling with the PAW files that we made to hold 4f in the core. So their gap without the coupling can differ from the ground state's.", "Each mass is that of one parabolic band with as many holes and the same conductivity or Seebeck coefficient. Those are of the holes alone, and count the undoped crystal's own among them.", "While one sign of carrier conducts, the coefficient depends on how the relaxation time changes with energy, and not on its length. The second set of values has scattering in proportion to the density of states, which in doped crystals missed measurements by more, nearly always falling short, and sometimes had the wrong sign. Among undoped semimetals it had the measured sign in CoSi, NbP, NbAs, TaAs and ScAs, but on r²SCAN's bands not in Fe₂VAl.", "Doping only moves the Fermi level in the static crystal's bands, which is crude at 10²¹ per cm³. Phonon drag and polarons are left out, and whether the crystal can be so doped or so heated isn't calculated.", "The remaining notes are on the crystal's structure and ground state.", "Er is calculated as trivalent, with its 4f electrons held in the core, so their moment and levels are left out. Its PAW file is pslibrary's, regenerated with an added f projector that was set by agreement with VASP."], "caution": "Some of these results are doubtful; see the notes after them.", "structure": {"cell": {"a": 5.746}, "sites": [["Er", "4a", 0, 0, 0], ["As", "4b", 0.5, 0.5, 0.5]], "relaxed_in": "r²SCAN", "starting_structure": "a measured one from the Crystallography Open Database"}, "values": {"net_doping_per_cm3": [1e+18, 1e+19, 1e+20, 1e+21], "seebeck_coefficient_microvolt_per_K": {"300 K": [-7, -7, -6, 10], "600 K": [-14, -14, -12, 19], "900 K": [-19, -19, -15, 27]}, "seebeck_coefficient_with_scattering_by_density_of_states_microvolt_per_K": {"300 K": [-6, -6, -5, 5], "600 K": [-11, -11, -10, 5], "900 K": [-14, -14, -13, 2]}, "conductivity_over_relaxation_time_1e18_per_ohm_m_s": {"300 K": [81, 81, 79, 82], "600 K": [83, 82, 80, 85], "900 K": [85, 85, 83, 88]}, "undoped_seebeck_coefficient_microvolt_per_K": {"300 K": -7, "600 K": -14, "900 K": -19}, "undoped_seebeck_coefficient_with_scattering_by_density_of_states_microvolt_per_K": {"300 K": -6, "600 K": -11, "900 K": -14}, "undoped_conductivity_over_relaxation_time_1e18_per_ohm_m_s": {"300 K": 81, "600 K": 83, "900 K": 85}, "undoped_carriers_of_each_sign_per_cm3": {"300 K": 3.4e+20, "600 K": 3.5e+20, "900 K": 3.8e+20}, "fermi_level_below_the_valence_band_top_eV": {"300 K": [0.52, 0.53, 0.55, 0.82], "600 K": [0.52, 0.53, 0.55, 0.82], "900 K": [0.52, 0.53, 0.55, 0.81]}, "conductivity_mass_in_electron_masses": {"300 K": [0.28, 0.29, 0.29, 0.36], "600 K": [0.29, 0.29, 0.3, 0.37], "900 K": [0.3, 0.3, 0.31, 0.37]}, "seebeck_mass_in_electron_masses": {"300 K": [0.41, 0.41, 0.43, 0.59], "600 K": [0.41, 0.42, 0.43, 0.59], "900 K": [0.43, 0.43, 0.45, 0.61]}, "highest_power_factor_over_relaxation_time_1e10_W_per_m_K2_s": {"300 K": 0.86, "600 K": 3.2, "900 K": 6.2}, "doping_at_that_power_factor_per_cm3": {"300 K": 1e+21, "600 K": 1e+21, "900 K": 1e+21}, "seebeck_coefficient_at_that_power_factor_microvolt_per_K": {"300 K": 10, "600 K": 19, "900 K": 27}, "overlap_of_these_bands_eV": 0.86}, "ground_state": {"method": "r²SCAN", "program": "our DFT code", "energy_above_hull_meV_per_atom": 0, "magnetic_order_without_4f_moments": "none"}, "notes_on_the_results": {"notes": ["The undoped crystal's own electrons and holes change the coefficient by 10 μV/K or more up to 10²⁰ per cm³ at 300 K, up to 10²¹ at 600 K and up to 10²¹ at 900 K, and the second set's often at heavier doping and lower temperature too. Those values, of which some even have their sign reversed, hang on the overlap, and on giving electrons and holes the same relaxation time. r²SCAN can close a real gap. In our DFT code and without spin–orbit coupling, HSE06 gives these bands no gap.", "The bands have an overlap of 0.86 eV, against an overlap of 0.71 eV without spin–orbit coupling. A narrow gap or an overlap can change much with the method, and these results with it. The 4f electrons of Er are held in the core. That leaves out their moments, which would scatter the carriers, and their levels, which may lie in the gap and trap them.", "Within 0.3 eV of their top, the valence bands have maxima at Γ (one valley, shared by 2 bands).", "BoltzTraP2 interpolated the bands from 523 k-points that symmetry leaves distinct, and misses further points in and around the overlap by about 1 meV.", "If the real crystal has a gap, even HSE06 may leave it too narrow or closed, since the structure was relaxed without one, which can move the bonds that set it.", "The undoped values hang on the overlap, and the coefficient above all on the assumption that electrons and holes have the same relaxation time.", "The highest power factor is sought among the dopings of 10¹⁷ to 10²¹ per cm³ that give the coefficient the carriers' own sign, and leave the Fermi level within 0.5 eV of the overlap. At 300, 600 and 900 K it is still rising at one of those limits. At 300, 600 and 900 K its coefficient is under 100 μV/K in size, so the carriers' own conduction of heat would leave a poor thermoelectric."]}, "run_times": {"this_property": ["VASP, r²SCAN single point, 2 runs (2 atoms): 14 s (5×5×5 k-mesh, light settings) and 28 s (13×13×13 k-mesh) on 4 vCPUs (AMD EPYC).", "VASP, r²SCAN single point with band energies (2 atoms, 1,024 k-points, bands at 96 k-points): 39 s on 4 vCPUs (AMD EPYC).", "VASP, r²SCAN+SOC single point with band energies, 4 runs (2 atoms, 10×10×10 k-mesh): from 3.9 min (bands at 92 k-points) to 8.8 min (bands at 241 k-points) on 4 vCPUs (AMD EPYC), summing to 25 min.", "BoltzTraP2, band interpolation and Boltzmann transport (2 atoms, 5 bands, 523 irreducible k-points): 36 s on 4 vCPUs (AMD EPYC).", "BoltzTraP2, band interpolation and search for valleys (2 atoms, 5 bands, 523 irreducible k-points): 42 s on 4 vCPUs (AMD EPYC).", "Together these used 1.8 vCPU-hours."]}}